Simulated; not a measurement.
{"series": "Responses to fields and strains: Al0.67Sc0.33N with n C on anion sites and n O on anion sites, in a cell of 48 formula units, stress-free", "what_changes": "the number n", "about": "These values are gathered from the members' own records, and the series may have further members that aren't given here. A pair of members is compared in the methods that have both. The methods disagree on it if two put it in opposite orders, each by more than any stated margin, and it's otherwise too close to tell if one is within that margin. Signs are counted likewise. A percentage is null where the mean size is within the margin. Agreement between methods doesn't show that they're right.", "quantities": [{"quantity": "the wurtzite phase's static permittivity along c", "methods_and_checks": ["DFT, for one domain at 0 K, from structures that the learned potential PET-MAD proposed. Each functional has its own relaxations. Against measurements, the static permittivity of stress-free cells in r²SCAN+rVV10 had errors of −35 to +15% (9 values) in AlN and its alloys."], "members": [{"member": "n = 0 (Al32Sc16N48)", "r²SCAN+rVV10": 12.93, "r²SCAN": 12.89, "PBEsol": 13.91, "LDA": 13.76, "HSE06": 12.78}, {"member": "n = 1 (Al32Sc16CN46O)", "r²SCAN+rVV10": 13.5, "r²SCAN": 13.48, "PBEsol": 14.57, "LDA": 14.4, "HSE06": 13.33}, {"member": "n = 2 (Al32Sc16C2N44O2)", "r²SCAN+rVV10": 14.1, "r²SCAN": 14.09, "PBEsol": 15.25, "LDA": 15.05, "HSE06": 13.94}], "agreement": {"margin": 0.05, "all methods": {"on_each_member's_sign": {"agree": 3, "disagree": 0}, "on_each_pair's_order": {"agree": 3, "disagree": 0}}, "r²SCAN against r²SCAN+rVV10": {"on_each_member's_sign": {"agree": 3, "disagree": 0}, "on_each_pair's_order": {"agree": 3, "disagree": 0}, "mean_difference": -0.0233, "mean_absolute_difference_as_percent_of_the_mean_size": 0.2, "mean_absolute_difference_in_changes_between_members_as_percent_of_their_mean_size": 2.6}, "PBEsol against r²SCAN+rVV10": {"on_each_member's_sign": {"agree": 3, "disagree": 0}, "on_each_pair's_order": {"agree": 3, "disagree": 0}, "mean_difference": 1.07, "mean_absolute_difference_as_percent_of_the_mean_size": 7.9, "mean_absolute_difference_in_changes_between_members_as_percent_of_their_mean_size": 14.5}, "LDA against r²SCAN+rVV10": {"on_each_member's_sign": {"agree": 3, "disagree": 0}, "on_each_pair's_order": {"agree": 3, "disagree": 0}, "mean_difference": 0.893, "mean_absolute_difference_as_percent_of_the_mean_size": 6.6, "mean_absolute_difference_in_changes_between_members_as_percent_of_their_mean_size": 10.3}, "HSE06 against r²SCAN+rVV10": {"on_each_member's_sign": {"agree": 3, "disagree": 0}, "on_each_pair's_order": {"agree": 3, "disagree": 0}, "mean_difference": -0.16, "mean_absolute_difference_as_percent_of_the_mean_size": 1.2, "mean_absolute_difference_in_changes_between_members_as_percent_of_their_mean_size": 1.7}}}, {"quantity": "the wurtzite phase's e33, in C/m²", "methods_and_checks": ["DFT, for one domain at 0 K, from structures that the learned potential PET-MAD proposed. Each functional has its own relaxations. Against measurements, the constants e of stress-free cells in r²SCAN+rVV10 had errors of −13 to +24% (14 values) in AlN and its alloys."], "members": [{"member": "n = 0 (Al32Sc16N48)", "r²SCAN+rVV10": 2.52, "r²SCAN": 2.41, "PBEsol": 2.69, "LDA": 2.85, "HSE06": 2.53}, {"member": "n = 1 (Al32Sc16CN46O)", "r²SCAN+rVV10": 2.53, "r²SCAN": 2.43, "PBEsol": 2.71, "LDA": 2.87, "HSE06": 2.54}, {"member": "n = 2 (Al32Sc16C2N44O2)", "r²SCAN+rVV10": 2.61, "r²SCAN": 2.51, "PBEsol": 2.8, "LDA": 2.95, "HSE06": 2.63}], "agreement": {"margin": 0.015, "all methods": {"on_each_member's_sign": {"agree": 3, "disagree": 0}, "on_each_pair's_order": {"agree": 2, "disagree": 0, "too_close_to_tell": 1}}, "r²SCAN against r²SCAN+rVV10": {"on_each_member's_sign": {"agree": 3, "disagree": 0}, "on_each_pair's_order": {"agree": 2, "disagree": 0, "too_close_to_tell": 1}, "mean_difference": -0.103, "mean_absolute_difference_as_percent_of_the_mean_size": 4.0, "mean_absolute_difference_in_changes_between_members_as_percent_of_their_mean_size": 11.1}, "PBEsol against r²SCAN+rVV10": {"on_each_member's_sign": {"agree": 3, "disagree": 0}, "on_each_pair's_order": {"agree": 2, "disagree": 0, "too_close_to_tell": 1}, "mean_difference": 0.18, "mean_absolute_difference_as_percent_of_the_mean_size": 7.0, "mean_absolute_difference_in_changes_between_members_as_percent_of_their_mean_size": 22.2}, "LDA against r²SCAN+rVV10": {"on_each_member's_sign": {"agree": 3, "disagree": 0}, "on_each_pair's_order": {"agree": 2, "disagree": 0, "too_close_to_tell": 1}, "mean_difference": 0.337, "mean_absolute_difference_as_percent_of_the_mean_size": 13.2, "mean_absolute_difference_in_changes_between_members_as_percent_of_their_mean_size": 11.1}, "HSE06 against r²SCAN+rVV10": {"on_each_member's_sign": {"agree": 3, "disagree": 0}, "on_each_pair's_order": {"agree": 2, "disagree": 0, "too_close_to_tell": 1}, "mean_difference": 0.0133, "mean_absolute_difference_as_percent_of_the_mean_size": 0.5, "mean_absolute_difference_in_changes_between_members_as_percent_of_their_mean_size": 11.1}}}, {"quantity": "the wurtzite phase's d33 with its plane clamped, in pm/V", "methods_and_checks": ["DFT, for one domain at 0 K, from structures that the learned potential PET-MAD proposed. Each functional has its own relaxations. Against measurements, the constants d of stress-free cells in r²SCAN+rVV10 had errors of −22 to +28% (9 values) in AlN and its alloys."], "members": [{"member": "n = 0 (Al32Sc16N48)", "r²SCAN+rVV10": 12.06, "r²SCAN": 11.32, "PBEsol": 14.52, "LDA": 15.29, "HSE06": 12.17}, {"member": "n = 1 (Al32Sc16CN46O)", "r²SCAN+rVV10": 12.06, "r²SCAN": 11.37, "PBEsol": 14.63, "LDA": 15.27, "HSE06": 12.22}, {"member": "n = 2 (Al32Sc16C2N44O2)", "r²SCAN+rVV10": 12.36, "r²SCAN": 11.75, "PBEsol": 15.02, "LDA": 15.49, "HSE06": 12.63}], "agreement": {"margin": 0.05, "all methods": {"on_each_member's_sign": {"agree": 3, "disagree": 0}, "on_each_pair's_order": {"agree": 2, "disagree": 0, "too_close_to_tell": 1}}, "r²SCAN against r²SCAN+rVV10": {"on_each_member's_sign": {"agree": 3, "disagree": 0}, "on_each_pair's_order": {"agree": 2, "disagree": 0, "too_close_to_tell": 1}, "mean_difference": -0.68, "mean_absolute_difference_as_percent_of_the_mean_size": 5.6, "mean_absolute_difference_in_changes_between_members_as_percent_of_their_mean_size": 43.3}, "PBEsol against r²SCAN+rVV10": {"on_each_member's_sign": {"agree": 3, "disagree": 0}, "on_each_pair's_order": {"agree": 2, "disagree": 0, "too_close_to_tell": 1}, "mean_difference": 2.56, "mean_absolute_difference_as_percent_of_the_mean_size": 21.1, "mean_absolute_difference_in_changes_between_members_as_percent_of_their_mean_size": 66.7}, "LDA against r²SCAN+rVV10": {"on_each_member's_sign": {"agree": 3, "disagree": 0}, "on_each_pair's_order": {"agree": 2, "disagree": 0, "too_close_to_tell": 1}, "mean_difference": 3.19, "mean_absolute_difference_as_percent_of_the_mean_size": 26.2, "mean_absolute_difference_in_changes_between_members_as_percent_of_their_mean_size": 33.3}, "HSE06 against r²SCAN+rVV10": {"on_each_member's_sign": {"agree": 3, "disagree": 0}, "on_each_pair's_order": {"agree": 2, "disagree": 0, "too_close_to_tell": 1}, "mean_difference": 0.18, "mean_absolute_difference_as_percent_of_the_mean_size": 1.5, "mean_absolute_difference_in_changes_between_members_as_percent_of_their_mean_size": 53.3}}}, {"quantity": "the wurtzite phase's thickness coupling kt², in %", "methods_and_checks": ["DFT, for one domain at 0 K, from structures that the learned potential PET-MAD proposed. Each functional has its own relaxations. Against measurements, the coupling of stress-free cells in r²SCAN+rVV10 had errors of −4 to +94% (7 values) in AlN and its alloys."], "members": [{"member": "n = 0 (Al32Sc16N48)", "r²SCAN+rVV10": 21.0, "r²SCAN": 19.3, "PBEsol": 24.0, "LDA": 26.4, "HSE06": 21.4}, {"member": "n = 1 (Al32Sc16CN46O)", "r²SCAN+rVV10": 20.3, "r²SCAN": 18.8, "PBEsol": 23.5, "LDA": 25.6, "HSE06": 20.8}, {"member": "n = 2 (Al32Sc16C2N44O2)", "r²SCAN+rVV10": 20.5, "r²SCAN": 19.1, "PBEsol": 23.8, "LDA": 25.5, "HSE06": 21.2}], "agreement": {"margin": 0.15, "all methods": {"on_each_member's_sign": {"agree": 3, "disagree": 0}, "on_each_pair's_order": {"agree": 2, "disagree": 0, "too_close_to_tell": 1}}, "r²SCAN against r²SCAN+rVV10": {"on_each_member's_sign": {"agree": 3, "disagree": 0}, "on_each_pair's_order": {"agree": 3, "disagree": 0}, "mean_difference": -1.53, "mean_absolute_difference_as_percent_of_the_mean_size": 7.4, "mean_absolute_difference_in_changes_between_members_as_percent_of_their_mean_size": 42.9}, "PBEsol against r²SCAN+rVV10": {"on_each_member's_sign": {"agree": 3, "disagree": 0}, "on_each_pair's_order": {"agree": 3, "disagree": 0}, "mean_difference": 3.17, "mean_absolute_difference_as_percent_of_the_mean_size": 15.4, "mean_absolute_difference_in_changes_between_members_as_percent_of_their_mean_size": 42.9}, "LDA against r²SCAN+rVV10": {"on_each_member's_sign": {"agree": 3, "disagree": 0}, "on_each_pair's_order": {"agree": 2, "disagree": 0, "too_close_to_tell": 1}, "mean_difference": 5.23, "mean_absolute_difference_as_percent_of_the_mean_size": 25.4, "mean_absolute_difference_in_changes_between_members_as_percent_of_their_mean_size": 57.1}, "HSE06 against r²SCAN+rVV10": {"on_each_member's_sign": {"agree": 3, "disagree": 0}, "on_each_pair's_order": {"agree": 3, "disagree": 0}, "mean_difference": 0.533, "mean_absolute_difference_as_percent_of_the_mean_size": 2.6, "mean_absolute_difference_in_changes_between_members_as_percent_of_their_mean_size": 42.9}}}, {"quantity": "the wurtzite phase's C33, in GPa", "methods_and_checks": ["DFT, for one domain at 0 K, from structures that the learned potential PET-MAD proposed. Each functional has its own relaxations. Against measurements, the stiffness of stress-free cells in r²SCAN+rVV10 had errors of −16 to +14% (19 values) in AlN and its alloys."], "members": [{"member": "n = 0 (Al32Sc16N48)", "r²SCAN+rVV10": 209.0, "r²SCAN": 213.0, "PBEsol": 185.0, "LDA": 187.0, "HSE06": 208.0}, {"member": "n = 1 (Al32Sc16CN46O)", "r²SCAN+rVV10": 210.0, "r²SCAN": 213.0, "PBEsol": 185.0, "LDA": 188.0, "HSE06": 208.0}, {"member": "n = 2 (Al32Sc16C2N44O2)", "r²SCAN+rVV10": 211.0, "r²SCAN": 214.0, "PBEsol": 186.0, "LDA": 191.0, "HSE06": 208.0}], "agreement": {"margin": 1.5, "all methods": {"on_each_member's_sign": {"agree": 3, "disagree": 0}, "on_each_pair's_order": {"agree": 0, "disagree": 0, "too_close_to_tell": 3}}, "r²SCAN against r²SCAN+rVV10": {"on_each_member's_sign": {"agree": 3, "disagree": 0}, "on_each_pair's_order": {"agree": 0, "disagree": 0, "too_close_to_tell": 3}, "mean_difference": 3.33, "mean_absolute_difference_as_percent_of_the_mean_size": 1.6, "mean_absolute_difference_in_changes_between_members_as_percent_of_their_mean_size": null}, "PBEsol against r²SCAN+rVV10": {"on_each_member's_sign": {"agree": 3, "disagree": 0}, "on_each_pair's_order": {"agree": 0, "disagree": 0, "too_close_to_tell": 3}, "mean_difference": -24.7, "mean_absolute_difference_as_percent_of_the_mean_size": 11.7, "mean_absolute_difference_in_changes_between_members_as_percent_of_their_mean_size": null}, "LDA against r²SCAN+rVV10": {"on_each_member's_sign": {"agree": 3, "disagree": 0}, "on_each_pair's_order": {"agree": 1, "disagree": 0, "too_close_to_tell": 2}, "mean_difference": -21.3, "mean_absolute_difference_as_percent_of_the_mean_size": 10.2, "mean_absolute_difference_in_changes_between_members_as_percent_of_their_mean_size": null}, "HSE06 against r²SCAN+rVV10": {"on_each_member's_sign": {"agree": 3, "disagree": 0}, "on_each_pair's_order": {"agree": 0, "disagree": 0, "too_close_to_tell": 3}, "mean_difference": -2.0, "mean_absolute_difference_as_percent_of_the_mean_size": 1.0, "mean_absolute_difference_in_changes_between_members_as_percent_of_their_mean_size": null}}}]}